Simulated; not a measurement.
{"title": "Diffusion of Ge through TiC, by C vacancies", "series": ["Ge in conducting carbides, on a non-metal's site", "Guests in TiC, on the C site"], "method": "Plane-wave PAW DFT in our DFT code, in a neutral periodic cell of the ideal crystal, of fixed size, at 0 K, with no zero-point energy or spin–orbit coupling. The learned potential PET-OMat-S 1.0 proposed starting structures, and gives none of the values. r²SCAN relaxed them with quicker settings: a 2×2×2 k-mesh, a smearing of 0.2 eV, coarser grids, larger cores for a host's late metals, and plane waves that fade out around 390 eV. r²SCAN's energies are single points at those structures, on a 6×6×6 mesh (interpolated from a coarser one) with that cutoff at 390 eV and a search for lower electronic and magnetic states, and are extrapolated from a smearing of 0.1 eV to none. PBEsol, RPBE and optB86b-vdW gave single points on the coarse mesh, with spin only where r²SCAN has moments and with those structures stretched to each one's own lattice, and take r²SCAN's correction for the mesh.", "search": "The potential found 7 forms and tried 58 paths between them. r²SCAN then made 8 relaxations, screened the saddles that could matter by single points, and made 2 climbing-image elastic bands, from bent starts. No saddle's vibrations were calculated. The search allows one vacancy, within 5.6 Å of the guest, and at most one host atom on a wrong site, so it leaves out clusters of vacancies. This is diffusion through the perfect lattice, while in a real film grain boundaries are often much faster.", "definitions": "The migration barrier is the highest saddle of the lowest path found on which the guest can travel without end, over the defect's lowest form. The pair has to travel as a whole, so the vacancy must also get round the guest, or leave it and come back. A binding energy is positive where the two attract. The activation energies are the highest saddle over the lone guest on its site, with and without the cost of making the vacancy, and hold at low temperature while few guests are paired. But where a vacancy costs less than the binding energy, most guests on these sites are paired in equilibrium, so the one with equilibrium vacancies counts from the pair, and equals the migration barrier. Clusters aren't allowed for. A guest that prefers another sort of site has to pay that difference too. A removed host atom goes to a reservoir at either of two limits. Each is where the host meets that pure element (hexagonal close-packed Ti; diamond) or, if that comes first, where the other element's vacancies cost nothing. Each method has its own limits, which are named as in r²SCAN. These are outer bounds, which ignore antisites, the host's other compounds and any that the guest would form. A relaxation volume is by how much the defect would swell a free crystal, and directions are on the conventional cell's three axes.", "known_errors": "Against measurements, the main method's activation energies with equilibrium vacancies, taken at a pure element's chemical potential or midway between the two and not at these records' narrower limits, were 51% off on average (2.25 eV, and at worst 101% too high, for Mo in MoSi₂) for 10 cases in TiC, ZrC, NbC, NiAl, MoSi₂, TiSi₂, CoSi₂ and TiN, and 9 were too high. That misses our mark for the values. The other functionals erred alike. The cell's size and the search's limits explain a part. The rest, which wasn't tested, is probably that real samples are off stoichiometry, and diffuse by clusters of defects or along boundaries. So diffusion in a real film may be many decades faster. The barrier wasn't checked apart from the other terms. In tests, a final mesh 1.6 times as dense moved 9 barriers by 0.01 eV on average (0.4% of their size, and 0.03 eV at most), and 21 vacancies' formation energies by 0.03 eV on average (1.4% of their size, and 0.13 eV at most). Cells of twice the size moved 14 barriers by 0.09 eV on average (3.0% of their size, and 0.39 eV at most), and 12 vacancies' formation energies by 0.07 eV on average (2.3% of their size, and 0.29 eV at most). VASP in our DFT code's place moved 7 barriers by 0.01 eV on average (0.3% of their size, and 0.02 eV at most), and 4 vacancies' formation energies by 0.01 eV on average (0.3% of their size, and 0.02 eV at most). The search can miss a lower path or form. Of 53 routes that a test searched again, twice as hard and with other potentials, 4 ended with a saddle or a resting form over 0.1 eV lower, and 2 with one that much higher, by up to 23% of the barrier. Binding energies are less sure in proportion. The denser mesh moved 7 of them by 0.03 eV on average (9% of their size, and 0.06 eV at most), and the larger cells moved 10 by 0.04 eV (10%, and 0.14 eV at most).", "host": {"name": "TiC", "structure": "rock salt", "space_group": "Fm-3m (225)", "r²SCAN lattice constants, Å": [4.328, 4.328, 4.328], "r²SCAN bulk modulus, GPa": 263, "supercell": "128 sites, at least 12.24 Å from their images", "formation energy, eV per atom": {"r²SCAN": -1.04, "PBEsol": -0.93, "RPBE": -0.88, "optB86b-vdW": -0.97}, "r²SCAN mean Bader charges, e": {"Ti": 1.79, "C": -1.79}, "r²SCAN chemical potentials, in eV from the pure elements'": {"Ti-rich (where C vacancies cost nothing)": {"Ti": -1.29, "C": -0.8}, "C-rich": {"Ti": -2.09, "C": 0.0}}}, "values": {"migration barrier, eV": {"r²SCAN": 2.65, "PBEsol": 2.59, "RPBE": 2.33, "optB86b-vdW": 2.66}, "vacancy's formation energy, eV": {"against pure C": {"r²SCAN": 0.8, "PBEsol": 0.67, "RPBE": 0.5, "optB86b-vdW": 0.86}, "Ti-rich (where C vacancies cost nothing)": {"r²SCAN": 0.0, "PBEsol": 0.0, "RPBE": 0.0, "optB86b-vdW": 0.0}, "C-rich": {"r²SCAN": 0.8, "PBEsol": 0.67, "RPBE": 0.5, "optB86b-vdW": 0.86}}, "activation energy with equilibrium vacancies, eV": {"Ti-rich (where C vacancies cost nothing)": {"r²SCAN": 2.65, "PBEsol": 2.59, "RPBE": 2.33, "optB86b-vdW": 2.66}, "C-rich": {"r²SCAN": 3.36, "PBEsol": 3.16, "RPBE": 2.74, "optB86b-vdW": 3.43}}, "binding energy of the lowest pair, eV": {"r²SCAN": 0.09, "PBEsol": 0.09, "RPBE": 0.09, "optB86b-vdW": 0.1}, "activation energy at a fixed concentration of vacancies, eV": {"r²SCAN": 2.55, "PBEsol": 2.49, "RPBE": 2.24, "optB86b-vdW": 2.57}, "r²SCAN binding energy of a pair 5.3 Å apart, eV": 0.05, "the path's highest hop that moves the guest": {"in which": "the guest moves 2.93 Å", "its top over the lowest pair, eV": {"r²SCAN": 2.14, "PBEsol": 2.21, "RPBE": 1.93, "optB86b-vdW": 2.26}}, "directions": "That barrier is for travel in all three dimensions.", "agreement": "r²SCAN, PBEsol, RPBE and optB86b-vdW put the migration barrier from 2.33 to 2.66 eV, a spread of 12% of r²SCAN's value."}, "rates": {"about": "Each is log₁₀ of a rate in s⁻¹, as ν exp(−E/kT) with that functional's energy. ν is 17 THz, the frequency in a sine-shaped well of the limiting hop's r²SCAN height, length and mass. That leaves out the entropy and the number of equivalent hops, which can add two or more decades, and an error of 0.1 eV is 0.75 decades at 400 °C.", "one pair's passages over the highest saddle": {"100 °C": {"r²SCAN": -22.5, "PBEsol": -21.7, "RPBE": -18.2, "optB86b-vdW": -22.7}, "400 °C": {"r²SCAN": -6.6, "PBEsol": -6.2, "RPBE": -4.2, "optB86b-vdW": -6.7}, "800 °C": {"r²SCAN": 0.8, "PBEsol": 1.1, "RPBE": 2.3, "optB86b-vdW": 0.7}}}, "the lowest form, in r²SCAN": {"form": "The guest is on a site of C, 0.07 Å from its centre. Empty site: C (3.0 Å from the guest).", "guest's nearest atoms' distances, Å": {"Ti": [2.33, 2.33, 2.35, 2.35, 2.38, 2.38]}, "guest's moment, μB": 0.0, "relaxation volume, Å³": 13.3, "atoms around the guest (x y z from it, Å)": "Ti 0.00 -0.18 2.33; Ti 0.00 2.33 -0.18; Ti 2.34 -0.04 -0.04; Ti -2.34 -0.04 -0.04; Ti 0.00 -0.05 -2.38; Ti 0.00 -2.38 -0.05; C 2.17 2.14 -0.04; C 2.17 -0.04 2.14; C -2.17 2.14 -0.04; C -2.17 -0.04 2.14; C 0.00 -2.21 2.14; C 0.00 2.14 -2.21; C -2.18 -2.22 -0.05; C -2.18 -0.05 -2.22; C 2.18 -0.05 -2.23; C 2.18 -2.23 -0.05; C 0.00 -2.22 -2.22"}, "the highest saddle, in r²SCAN": {"on a hop in which": "an atom of C moves 1.95 Å", "that atom's nearest atoms' distances, Å": {"Ge": [1.95], "Ti": [2.02, 2.04, 2.07], "C": [2.12]}, "guest's nearest atoms' distances, Å": {"C": [1.95], "Ti": [2.36, 2.36, 2.37, 2.38, 2.4, 2.41]}, "guest's Bader charge, e": -0.52, "guest's Bader volume, Å³": 15.1, "guest's moment, μB": 0.0, "relaxation volume, Å³": 19.0, "atoms around the guest (x y z from it, Å)": "C -1.30 1.26 0.73; Ti 0.26 2.34 -0.08; Ti 0.08 -0.08 -2.36; Ti 0.07 -0.18 2.37; Ti -2.35 -0.31 -0.04; Ti 2.40 -0.06 0.03; Ti 0.06 -2.41 0.01; C 0.08 2.11 -2.14; C -2.11 -0.08 -2.16; C -2.10 -0.07 2.18; C 2.28 2.12 0.02; C 2.25 -0.07 -2.17; C 0.08 -2.25 -2.17; C 2.23 -0.06 2.19; C 0.07 -2.23 2.20; C -2.12 -2.31 0.00; C 2.24 -2.24 0.01"}, "path": {"about": "Energies here are r²SCAN's with the quicker settings, over form A, which is the lowest with the final ones. These hops can be repeated without end, and each round advances the guest by 1.53 Å along [1 -1 0] on average.", "forms": {"A": {"energy, eV": 0.0, "form": "The guest is on a site of C, 0.07 Å from its centre. Empty site: C (3.0 Å from the guest)."}, "B": {"energy, eV": 1.83, "form": "The guest is on a site of C, 0.03 Å from its centre. Empty or shared sites: C (3.1 Å from the guest), C (3.1 Å from the guest). An atom of C (1.9 Å from the guest) lies off the sites, 1.47 Å from an atom of C."}}, "hops": [{"from": "A", "to": "B", "in which": "an atom of C moves 1.95 Å", "top, eV": 2.66}, {"from": "B", "to": "A", "in which": "an atom of C moves 1.95 Å", "top, eV": 2.66}, {"from": "A", "to": "A", "in which": "the guest moves 2.93 Å", "top, eV": 2.15}]}, "run_times": ["r²SCAN relaxation of the perfect supercell, in our DFT code (128 atoms): 61 s on 16 vCPUs (AMD EPYC).", "r²SCAN single points at the full cutoff, on the fine mesh with a search for lower electronic states, and on the coarse mesh, in our DFT code, 7 runs (127 to 128 atoms): 298 to 1,123 s each on 32 vCPUs (AMD EPYC, Intel Xeon).", "single points in PBEsol, RPBE, optB86b-vdW, in our DFT code, 4 runs (127 to 128 atoms): 92 to 1,551 s each on 8 vCPUs (AMD EPYC, Intel Xeon).", "relaxations of a reference crystal or molecule in each functional, in our DFT code, 8 runs (2 to 8 atoms): 4 to 17 s each on 8 vCPUs (AMD EPYC).", "a search for forms and paths with the learned potential PET-OMat-S 1.0, which only proposes structures (127 atoms): 934 s on 8 vCPUs (AMD EPYC).", "a stretch of the search for the lowest path, which is many r²SCAN relaxations and elastic bands, in our DFT code (127 atoms): 825 s on 16 vCPUs (AMD EPYC).", "a search for single sites' forms with the learned potential PET-OMat-S 1.0, which only proposes structures, 2 runs (127 to 128 atoms): 92 to 354 s each on 4 vCPUs (AMD EPYC).", "r²SCAN relaxations of one site, in our DFT code, 2 runs (127 to 128 atoms): 51 to 64 s each on 8 vCPUs (AMD EPYC)."]}